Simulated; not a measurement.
{"formula": "SrCoN", "space_group": "P4_2/mmc", "property": "optical response and colour of a metal", "method": {"name": "r²SCAN", "program": "dft", "known_error": "In our tests on 21 metals, its reflectance near 633 nm missed the measured one by 4 percentage points in the median, but by 19 to 28 in copper, TiN and AuAl₂, and in an earlier test by 38 in VN."}, "notes": ["The spectrum is that of independent particles, without local fields or spin–orbit coupling. The free electrons' damping isn't calculated, but taken as 0.1 eV. The transitions between bands are smeared by 0.1 eV, and their lifetimes, which would smooth peaks and dips, are left out.", "A reflectance is a flat surface's at normal incidence, and the colour is that of its mirror reflection in daylight. They and ε are means over polarisations. The film is free-standing and has that mean ε, and the sunlight is AM1.5G. The sphere is far smaller than the wavelength, and a value for a range is a mean over photon energy.", "These are the figures of the magnetic order that is given, and can change much with that order. The plasma energy and colour can be far off if the moments are false.", "The remaining notes are on the crystal's structure and ground state.", "r²SCAN can give a metal moments that are too large, or that the real one lacks, and can choose the wrong order."], "caution": "Some of these results are doubtful; see the notes after them.", "values": {"unscreened_plasma_energy_of_free_electrons_eV": null, "polarisation_of_plasmon_and_onset": "none, as they are those of the mean ε", "lowest_plasmon_eV": null, "interband_onset_eV": null, "reflectance_percent": {"450 nm": 42, "550 nm": 46, "633 nm": 40, "650 nm": 38}, "permittivity_at_633_nm": {"ε1": 16, "ε2": 11}, "interband_ε2": {"0.5 eV": 5.7, "0.75 eV": 7.7, "1 eV": 14, "1.25 eV": 9.6, "1.5 eV": 5.5, "2 eV": 13, "3 eV": 6.2, "5 eV": 4.5}, "colour_CIELAB": {"L*": 72, "a*": -5, "b*": 4, "C*": 6}, "sunlight_absorbed_by_an_opaque_piece_percent": 62, "daylight_through_a_10_nm_film_percent": 28, "width_of_hyperbolic_range_eV": 0.0, "absorption_of_a_small_sphere_in_water_um2_per_um3": {"400 to 700 nm": 17, "700 to 1350 nm": 5.5}, "mean_interband_ε2_from_800_to_2500_nm": 9.2}, "structure": {"cell": {"a": 3.611, "c": 7.771}, "sites": [["Sr", "2e", 0, 0, 0.25], ["Co", "2b", 0.5, 0.5, 0], ["N", "2c", 0, 0.5, 0]], "relaxed_in": "r²SCAN", "starting_structure": "a calculated one, made by putting other elements into a structure from the Materials Project or the Crystallography Open Database and relaxing it with the learned potential PET-OMat"}, "ground_state": {"method": "r²SCAN", "program": "dft", "energy_above_hull_meV_per_atom": 10, "magnetic_order": "antiferromagnetic"}, "notes_on_the_results": {"notes": ["In this method it is a semimetal, whose few free carriers depend on how the Fermi level is smeared. Their plasma energy comes out about 0.5 eV (0.3 across c and 0.8 along c), which is too rough to count as a value, and the plasmon gets none either.", "Up to 8 eV, the mean ε₂ of the transitions between bands has local peaks of 14 at 1.0 eV and 19 at 2.2 eV. It is already over 1 at 0.3 eV, the lowest energy that is looked at, so no onset is given.", "At 633 nm, by axis, ε is 21 + 13i across c and 6.8 + 5.3i along c. Depending on the polarisation, it reflects 46% across c and 27% along c, a contrast of 19 points.", "The absorption of a small sphere of it in water has no strong, clear peak between 0.5 and 5 eV, but rises to 62 μm² per μm³ by 5 eV. The sphere's plasmon needs ε₁ near −3.5 and a small ε₂.", "From 2.50 eV to 3.17 eV, ε₁ is negative for one polarisation and positive for another, and that is the widest of several such stretches. But to count as hyperbolic it has to be larger in size than ε₂ in both, and no such range is 0.05 eV wide. Within that stretch it comes nearest at 2.80 eV, where ε is −2.2 + 9.5i across c and 2.7 + 5.9i along c.", "The remaining notes are on the crystal's structure and ground state.", "The crystal lies 10 meV per atom above another structure of this formula, one from our own calculations in space group P4/mmm.", "The ground state's bands, in r²SCAN, touch or overlap only slightly, and that functional can close a real gap."]}, "run_times": {"this_property": ["r²SCAN single point with independent-particle optics (12 atoms, 490 k-points, 101 empty bands, k·p interpolation between the k-points, spin-polarised): 31 min on 16 vCPUs (AMD EPYC)."]}}